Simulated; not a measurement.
{"material": "amorphous SiO₂/largely crystalline HfO₂ with an oxide layer of Ag, at 10.9×10¹⁴ cations/cm²", "family": "thinner and thicker dipole layers between amorphous silica and largely crystalline hafnia", "design": {"dopant": "Ag", "codopant": null, "share": 50, "cations": 12}, "added_cations_1e14_per_cm2": {"Ag": 10.88}, "method": "Learned potentials made this structure. NEP89 quenched the two films, and PET-MAD relaxed them, and then, with every mass set to 25 u, melted the middle of the stack at 5000 K, held it at 3200 K for 4.5 ps, cooled it to 1400 K in 9 ps and then to 100 K, and relaxed it. r²SCAN at 500 eV (PAW, Γ point, dipole correction) then relaxed it for up to 12 steps, towards 0.12 eV/Å. Atoms tagged 0 stayed where the potentials put them, and those tagged 2 moved as one body. The undoped stacks' and crystalline oxides' values were calculated beforehand in the DFT code, with the same PAW files. A threshold shift is the vacuum step of a blank, which is the same stack with a layer of HfO₂, less this stack's. The blank's layer has as many cations as this one. What HSE06 adds to the blank is taken from a blank with eight. No cell was tested for whether bonds still join the silica to the hafnia.", "check_against_measurements": "At this dose the method failed its check. With La, Al and Y, mean shifts from the blank were 0.37 V off, where predicting no shift gives 0.29, though the three came out in the measured order. From the stack with no layer, which wasn't the check's zero, they were 0.20 V off. The measured values were interpolated or scaled from other doses, and the other elements and quantities are unchecked at this one. No measured shift was compared for Ag.", "limits": "There is no silicon channel, gate metal or fixed charge, and the layer was put at the interface by hand. The potentials have no explicit long-range electrostatics. PET-MAD's energies favour large dipoles more than r²SCAN's do, so it probably exaggerates differences between layers. The slab's free faces can set its gap. The melt's height is fixed by an assumed volume for each oxide, which the added thickness mostly repeats.", "note": "This is one small glass. Its step scatters from glass to glass by 0.6 to 1.2 V, depending on the layer, so only the mean of many is a prediction. A state's shares are as the DFT code divides it among the atoms, and another division would give other shares.", "zero_of_the_shifts": "The blank only adds HfO₂ to HfO₂, which should shift nothing, yet its vacuum step lies 0.41 ± 0.05 V from that of the stack with no layer, for an unknown cause. So the zero of these shifts is unsure by about that much, and those from the blank were mostly more negative than the measured ones.", "threshold_shift_of_all_cells_V": {"mean": -1.134, "standard_error": 0.082, "cells": 111, "mean_from_the_stack_with_no_layer": -0.73}, "r2SCAN": {"vacuum_step_hafnia_less_silica_eV": 0.151, "slab_gap_eV": 0.858, "highest_filled_state_shares": {"O": 0.51, "Si": 0.0, "Hf": 0.03, "Ag": 0.46}, "lowest_empty_state_shares": {"O": 0.38, "Si": 0.01, "Hf": 0.03, "Ag": 0.59}, "threshold_shift_V": -1.589, "largest_force_left_eV_per_angstrom": 0.527, "dopants": {"Ag": {"effective_coordination_number": 3.1, "oxygen_bond_angstrom": 2.306, "share_of_its_oxygens_on_Si": 0.38, "share_of_its_oxygens_on_Hf": 0.62}}, "Si_O_Si_bridges": 45, "oxygens_on_one_Si": 6, "O_O_bonds": 0}, "structure_from_the_learned_potentials": {"cell_angstrom": [10.5, 10.5, 29.0], "elements": "O O O O Si O Si O O O O O Si O O Si Si Si O Si Si O O O Si O Si O O Si O O O Si O O O O O Si Si O O Si O O O O O Si Si O O O O O O Si Si O Si O O O Si Si O O Si O O Si O Hf Hf O O O O O O O O O O O O Hf O O Hf Hf O O O Hf Hf O O Hf O Hf Hf O Hf Hf Hf Hf O O Hf O Hf O O O O O O O O O O Hf O O O O Hf Hf Hf Hf O O O O Hf O Hf O O Hf O O O O Ag Ag Ag Ag Ag O Ag O O Ag Ag Ag Ag Ag Ag O", "tags": "010011110010000101000110111100010010000011101100100010111111000110101101212112222211122112221222111211121121112222121111211121222112122222212111111111111111111111", "positions_angstrom": [[7.958, 3.794, 7.439], [6.242, 8.75, 9.856], [5.118, 6.359, 5.139], [9.864, 5.05, 5.888], [3.008, 9.39, 9.441], [0.891, 3.31, 9.779], [3.849, 4.785, 12.612], [7.105, 7.381, 11.881], [9.252, 0.925, 7.591], [0.346, 1.408, 5.458], [5.127, 3.985, 11.99], [6.62, 9.999, 7.453], [1.799, 3.466, 8.402], [5.679, 4.941, 7.228], [5.818, 0.955, 5.28], [1.645, 9.307, 13.743], [1.825, 1.175, 6.135], [6.346, 8.768, 11.476], [1.164, 7.209, 6.346], [4.845, 2.131, 5.831], [5.746, 4.946, 5.595], [6.36, 3.658, 9.518], [9.245, 1.146, 12.039], [1.703, 10.051, 6.141], [1.186, 3.333, 11.446], [4.92, 8.73, 12.204], [7.879, 6.361, 10.903], [3.991, 4.987, 14.198], [5.318, 7.782, 7.469], [0.31, 5.913, 6.92], [3.46, 8.271, 5.794], [10.399, 4.08, 12.042], [8.858, 8.914, 8.62], [5.643, 9.071, 8.402], [3.346, 8.002, 10.272], [2.117, 8.838, 8.22], [7.311, 4.863, 5.131], [4.976, 3.59, 5.079], [1.847, 2.175, 7.423], [2.095, 8.552, 6.621], [8.949, 7.351, 9.046], [0.652, 9.789, 12.501], [7.916, 0.691, 9.759], [9.296, 1.217, 5.961], [1.028, 8.547, 15.03], [3.275, 3.814, 8.873], [4.357, 10.012, 8.72], [9.771, 6.56, 7.946], [7.515, 6.535, 9.292], [6.4, 3.652, 7.912], [5.002, 7.804, 5.869], [8.697, 2.614, 5.385], [9.399, 6.978, 10.611], [8.28, 0.032, 5.412], [10.436, 0.1, 9.904], [6.89, 2.212, 11.626], [3.973, 6.235, 11.89], [9.144, 0.01, 8.939], [7.838, 0.894, 11.383], [2.52, 8.139, 12.955], [6.719, 10.214, 5.816], [3.318, 1.574, 5.557], [5.481, 2.404, 7.341], [1.306, 1.759, 11.779], [0.884, 0.291, 11.246], [8.514, 4.124, 5.943], [2.323, 10.355, 10.493], [6.064, 8.851, 5.191], [6.421, 3.665, 11.134], [7.089, 10.084, 11.993], [1.253, 4.799, 7.653], [3.632, 7.802, 11.894], [6.225, 2.453, 22.097], [8.928, 9.494, 19.713], [7.689, 2.451, 23.49], [7.279, 9.041, 18.638], [9.697, 7.636, 20.212], [0.971, 5.954, 22.1], [0.972, 9.458, 22.097], [0.974, 2.456, 22.107], [8.947, 9.466, 21.9], [3.736, 7.707, 23.856], [7.109, 6.252, 18.88], [3.717, 7.668, 16.139], [1.033, 3.625, 15.992], [6.542, 4.199, 23.919], [3.699, 9.468, 21.901], [0.828, 0.64, 18.38], [10.282, 2.371, 18.144], [3.734, 4.205, 23.867], [5.112, 7.702, 22.391], [7.694, 5.95, 23.489], [1.507, 6.258, 17.329], [1.297, 7.706, 23.909], [8.95, 2.454, 21.908], [5.106, 0.704, 22.389], [6.122, 4.236, 18.571], [2.309, 3.708, 18.94], [6.258, 0.415, 16.402], [10.356, 0.706, 22.392], [4.922, 2.391, 18.257], [6.205, 0.724, 18.472], [3.534, 9.578, 19.804], [6.547, 7.701, 23.915], [5.729, 7.71, 18.537], [4.773, 5.941, 15.842], [7.694, 9.455, 23.486], [3.641, 2.527, 19.783], [5.967, 4.348, 16.419], [2.405, 0.807, 19.664], [2.444, 5.954, 23.486], [6.221, 9.453, 22.101], [2.442, 2.455, 23.494], [8.982, 4.205, 23.863], [4.79, 5.95, 17.918], [1.29, 0.703, 23.918], [10.198, 4.214, 20.234], [4.787, 9.587, 18.237], [4.89, 7.888, 20.27], [2.027, 10.324, 17.035], [8.981, 0.703, 23.864], [2.294, 8.362, 18.932], [4.947, 0.734, 20.256], [8.885, 5.765, 19.791], [6.539, 0.704, 23.915], [9.489, 5.269, 17.901], [3.732, 0.706, 23.863], [1.293, 4.207, 23.921], [10.359, 7.706, 22.387], [8.858, 2.48, 19.706], [1.956, 8.197, 16.842], [10.358, 4.203, 22.395], [10.102, 9.628, 18.138], [8.949, 5.956, 21.903], [8.986, 7.707, 23.856], [3.701, 5.951, 21.903], [2.443, 9.458, 23.484], [3.699, 2.458, 21.909], [5.106, 4.2, 22.394], [7.718, 0.747, 19.837], [6.223, 5.949, 22.104], [0.865, 4.448, 17.772], [7.63, 4.11, 20.026], [10.199, 0.7, 20.251], [7.445, 2.548, 18.118], [2.525, 4.041, 12.058], [6.375, 2.384, 15.562], [9.138, 3.482, 9.955], [7.56, 4.72, 14.44], [6.463, 8.946, 15.717], [0.141, 4.229, 14.163], [4.91, 4.104, 20.224], [2.798, 6.116, 19.707], [6.471, 6.87, 15.363], [7.566, 4.85, 11.445], [4.123, 0.127, 15.712], [8.759, 2.345, 13.768], [8.282, 6.394, 16.513], [3.569, 5.868, 9.257], [8.91, 3.187, 16.328], [1.67, 1.783, 15.129], [2.542, 0.087, 14.161]]}, "structure_after_r2SCAN": {"cell_angstrom": [10.5, 10.5, 29.0], "elements": "O O O O Si O Si O O O O O Si O O Si Si Si O Si Si O O O Si O Si O O Si O O O Si O O O O O Si Si O O Si O O O O O Si Si O O O O O O Si Si O Si O O O Si Si O O Si O O Si O Hf Hf O O O O O O O O O O O O Hf O O Hf Hf O O O Hf Hf O O Hf O Hf Hf O Hf Hf Hf Hf O O Hf O Hf O O O O O O O O O O Hf O O O O Hf Hf Hf Hf O O O O Hf O Hf O O Hf O O O O Ag Ag Ag Ag Ag O Ag O O Ag Ag Ag Ag Ag Ag O", "tags": "010011110010000101000110111100010010000011101100100010111111000110101101212112222211122112221222111211121121112222121111211121222112122222212111111111111111111111", "positions_angstrom": [[7.958, 3.794, 7.439], [6.241, 8.791, 9.856], [5.118, 6.359, 5.139], [9.864, 5.05, 5.888], [3.048, 9.332, 9.421], [0.801, 3.176, 9.66], [3.742, 4.573, 12.338], [7.276, 7.65, 11.892], [9.252, 0.925, 7.591], [0.346, 1.408, 5.458], [4.973, 3.658, 11.768], [6.62, 9.999, 7.453], [1.799, 3.466, 8.402], [5.679, 4.941, 7.228], [5.818, 0.955, 5.28], [1.653, 8.958, 13.475], [1.825, 1.175, 6.135], [6.284, 8.871, 11.478], [1.164, 7.209, 6.346], [4.845, 2.131, 5.831], [5.746, 4.946, 5.595], [6.431, 3.657, 9.504], [9.192, 0.797, 12.234], [1.703, 10.051, 6.141], [1.027, 3.181, 11.301], [4.876, 8.548, 12.176], [7.852, 6.481, 10.947], [3.823, 4.699, 13.921], [5.318, 7.782, 7.469], [0.31, 5.913, 6.92], [3.46, 8.271, 5.794], [10.153, 3.84, 11.827], [8.858, 8.914, 8.62], [5.643, 9.071, 8.402], [3.464, 7.903, 10.12], [2.117, 8.838, 8.22], [7.311, 4.863, 5.131], [4.976, 3.59, 5.079], [1.847, 2.175, 7.423], [2.095, 8.552, 6.621], [8.959, 7.35, 9.055], [0.616, 9.528, 12.313], [7.989, 0.725, 9.836], [9.296, 1.217, 5.961], [0.995, 8.205, 14.736], [3.263, 3.798, 8.896], [4.357, 10.012, 8.72], [9.771, 6.56, 7.946], [7.489, 6.599, 9.324], [6.4, 3.652, 7.912], [5.002, 7.804, 5.869], [8.697, 2.614, 5.385], [9.422, 6.923, 10.6], [8.28, 0.032, 5.412], [10.487, 0.069, 9.839], [7.215, 2.424, 11.674], [4.11, 6.013, 11.652], [9.151, 0.012, 8.949], [7.842, 0.924, 11.466], [2.425, 7.746, 12.647], [6.719, 10.214, 5.816], [3.318, 1.574, 5.557], [5.481, 2.404, 7.341], [1.225, 1.637, 11.727], [0.919, 0.142, 11.187], [8.514, 4.124, 5.943], [2.382, 10.258, 10.505], [6.064, 8.851, 5.191], [6.42, 3.696, 11.115], [6.736, 10.327, 11.962], [1.253, 4.799, 7.653], [3.68, 7.564, 11.719], [6.331, 2.12, 21.556], [9.023, 9.152, 19.184], [7.796, 2.118, 22.949], [7.345, 8.72, 18.141], [9.78, 7.312, 19.656], [1.078, 5.621, 21.559], [1.078, 9.125, 21.556], [1.081, 2.124, 21.566], [9.054, 9.134, 21.358], [3.842, 7.374, 23.315], [7.198, 5.953, 18.349], [3.805, 7.351, 15.817], [0.968, 3.26, 15.608], [6.648, 3.866, 23.378], [3.805, 9.135, 21.36], [0.944, 0.284, 17.922], [10.38, 2.0, 17.687], [3.84, 3.872, 23.326], [5.218, 7.369, 21.85], [7.8, 5.617, 22.948], [1.623, 5.897, 17.059], [1.403, 7.373, 23.368], [9.056, 2.121, 21.367], [5.212, 0.371, 21.848], [6.243, 3.909, 18.076], [2.444, 3.261, 18.378], [6.671, 0.054, 15.872], [10.462, 0.374, 21.851], [5.06, 2.022, 17.689], [6.36, 0.345, 17.955], [3.658, 9.28, 19.291], [6.653, 7.368, 23.374], [5.806, 7.396, 17.977], [4.839, 5.638, 15.398], [7.801, 9.122, 22.945], [3.796, 2.156, 19.244], [6.125, 4.028, 15.824], [2.528, 0.486, 19.184], [2.55, 5.621, 22.945], [6.328, 9.12, 21.56], [2.549, 2.122, 22.953], [9.088, 3.872, 23.322], [4.92, 5.538, 17.425], [1.396, 0.371, 23.377], [10.346, 3.925, 19.59], [4.883, 9.287, 17.661], [4.973, 7.558, 19.7], [2.132, 9.999, 16.553], [9.087, 0.37, 23.323], [2.27, 8.177, 18.508], [5.083, 0.388, 19.71], [8.961, 5.477, 19.244], [6.645, 0.371, 23.374], [9.521, 4.968, 17.326], [3.838, 0.374, 23.322], [1.4, 3.875, 23.38], [10.465, 7.374, 21.846], [8.954, 2.131, 19.213], [2.007, 7.834, 16.498], [10.464, 3.87, 21.854], [10.165, 9.322, 17.594], [9.055, 5.623, 21.362], [9.092, 7.375, 23.315], [3.808, 5.618, 21.362], [2.549, 9.125, 22.943], [3.805, 2.126, 21.368], [5.212, 3.867, 21.853], [7.822, 0.412, 19.336], [6.329, 5.616, 21.563], [0.913, 4.086, 17.452], [7.755, 3.792, 19.5], [10.299, 0.343, 19.735], [7.552, 2.205, 17.62], [2.329, 4.01, 11.804], [6.291, 2.024, 15.184], [9.044, 3.553, 9.722], [7.712, 4.075, 13.916], [6.705, 8.616, 15.139], [0.008, 3.586, 13.86], [5.034, 3.754, 19.679], [2.93, 5.769, 19.192], [6.491, 6.57, 14.832], [7.322, 5.041, 11.526], [4.294, -0.358, 15.309], [9.025, 0.784, 14.42], [8.291, 5.98, 15.883], [3.745, 5.857, 8.981], [8.953, 2.944, 16.032], [1.674, 1.327, 14.894], [2.631, -0.305, 13.803]]}, "run_times": ["melt and quench of 2 cells with the learned potential PET-MAD, 64 runs (162 atoms): 2,714 to 6,648 s each on 4 vCPUs (AMD EPYC, Intel Xeon).", "r²SCAN relaxation, 126 runs (162 atoms): 126 to 1,139 s each on 16 vCPUs (AMD EPYC, Intel Xeon).", "HSE06 single point, 3 runs (162 atoms): 479 to 527 s each on 16 vCPUs (AMD EPYC)."]}